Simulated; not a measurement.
{"film": "amorphous Ga–Zn oxide (Ga:Zn = 5:1)", "defect": "one H in an oxygen vacancy", "method": "Plane-wave PAW DFT in VASP 6.6.1, with the potentials In_d, Ga_d_GW, Zn, O and H, at 450 eV, in a periodic amorphous cell of about 72 metal atoms, made self-consistent at the one k-point (¼, ¼, ¼). Each run begins with a rough one in PBEsol, which in a charged cell gives a BRMIX warning, as it starts from neutral atoms. Every run is a single point at a structure that r²SCAN relaxed in our DFT code, in a cell that a learned potential had quenched. A defect's structure is a minimum from a search about one site. It needn't be the lowest there, nor its charge the stable one. The cell has one defect for about 100 O, and a uniform background cancels any charge. Its O are matched to the perfect film's by the least movement, which also names any vacant site, and a distance from the defect is from the nearest of that site and its H. r²SCAN and LAK are meta-GGAs, and HSE06 is a screened hybrid. A quadrupole coupling, as NMR sees it, is C_Q = eQV_zz/h, where V_zz is the largest principal value in size of the electric field gradient at the nucleus, with the atoms at rest and no spin. η is that tensor's asymmetry, from 0 to 1, and near 1 the sign of C_Q means little. Q is 2.85783 for ²H, −25.58 for ¹⁷O, 772 for ¹¹⁵In, 107 for ⁷¹Ga and 122 for ⁶⁷Zn, in mb (Pyykkö, Mol. Phys. 116, 1328, 2018), the last good to 8%. The cores are frozen, so their polarisation is left out. The atoms described are any H, any hydroxyl's O, the nearest metal to any H on metal and, where electrons are trapped, the nearby metal or pair of metals whose spheres gain most s electrons in r²SCAN. Beside an H, those must also match the metals that hold the electrons in our DFT code. If that leaves no O or no metal, the most changed one is added, which is that within 4 Å whose 1s level the defect moves most, up or down. In, Ga and Zn count as bonded to O within 2.65, 2.35 and 2.5 Å, and to H within 2.45, 2.2 and 2.25, and H to O within 1.3.", "film's_making": "The film is modelled by 8 cubic, periodic and stoichiometric cells of 174 atoms, with no surface and no hydrogen of their own. A learned potential cooled each from a melt, at 10 K/ps from 1,900 to 700 K, at no pressure. r²SCAN relaxed the cells to zero pressure, though a cube keeps a shear stress of about 1 GPa, and aged them: it put a vacancy (neutral, and +2) or a proton at each O, or a hydride beside each metal atom, relaxed, undid that and relaxed again, and kept any form that was over 0.04 eV lower with no O–O or metal–metal bond. A wider search can still find lower ones. A sputtered or ALD film isn't made so, and its structure may differ.", "known_errors": "Against PySCF's r²SCAN with all electrons in 11 small molecules, the gradients at In, Ga and Zn were on average 10 to 12% too small with the usual potentials, and 2 to 4% with semicore ones, which free the next s and p shells. With either they were about 4% too small at O, and 3% too large at H. In four cells of amorphous InGaZnO₄, semicore potentials raised In's by 10%, Ga's by 9% and Zn's by 4%. No value here is corrected for that. In five defects' cells with the usual potentials, a cutoff of 600 eV or four k-points moved an element's in r²SCAN by under 1% on average. No larger cell was tried, and no second code has repeated a film.", "lab_check": "Against seven measured couplings of Zn, Ga and O in crystalline oxides and hydroxides, r²SCAN's median miss was 20%, which misses our bar of 15%, LAK's 20% and HSE06's 18%. r²SCAN's were 20 to 26% too small at three Ga, 43% at the one Zn, and up to 17% too large at three O. With semicore potentials, which we tried afterwards, its median miss was 18%. We found none at In or H, or in a film.", "series": "Quadrupole couplings: single H atoms in oxygen vacancies in amorphous Ga–Zn oxide (Ga:Zn = 5:1)", "cell": {"name": "cell 6, site 142", "atoms_with_no_defect": "Ga60 Zn12 O102", "side_Å": 12.78, "film's_density_g/cm³": 5.2}, "charge": "+1", "hydrogen_is": "H on metal", "metals_about_the_vacant_site_in_the_perfect_film": "Ga3", "atoms_within_4_Å_of_the_defect_or_described_below,_by_their_numbers_in_this_cell,_xyz_in_Å": "the vacant site: -0.04 -0.16 0.15; H 173: 0.00 0.00 0.00; Ga 15: 0.63 -1.45 -0.51; Ga 13: -0.92 1.44 -0.27; O 115: -0.74 2.12 1.52; O 165: -2.63 0.74 -0.13; O 123: 0.84 -2.62 0.99; O 101: -0.79 -2.55 -0.98; O 154: 2.32 -1.14 -1.06; O 162: -0.06 2.38 -1.52; Ga 8: -0.85 0.82 2.88; O 82: 2.31 -0.31 2.29; Ga 4: 1.29 -1.78 2.59; O 127: -0.20 -0.89 3.33; O 98: -1.29 -0.81 -2.91; O 164: -1.92 -2.63 1.94; O 132: -2.55 0.11 2.75; Ga 7: -1.07 -3.61 0.54; Ga 5: -2.15 -2.22 -2.25; O 114: 1.08 0.45 -3.64; O 97: 2.39 2.98 -0.27; Ga 52: -3.66 0.83 1.51", "about_this_form": ["The film doesn't go back once this defect is undone, so its changes include a lasting rearrangement."], "nuclei": [{"nucleus": "²H of atom 173", "is": "an H on metal", "neighbours_(and_how_many_O_each_metal_has)": "Ga at 1.66 Å (3 O), Ga at 1.73 Å (3 O); nearest O at 2.72 and 2.73 Å", "C_Q_MHz": {"r²SCAN": 0.096, "LAK": 0.1, "HSE06": 0.1}, "η": {"r²SCAN": 0.11, "LAK": 0.1, "HSE06": 0.11}}, {"nucleus": "¹⁷O of atom 98", "is": "the most changed O within 4 Å", "neighbours_(and_how_many_O_each_metal_has)": "Ga at 1.78 Å (4 O), Ga at 1.83 Å (6 O)", "from_the_defect_Å": 3.28, "in_the_perfect_film": "Ga at 1.89 Å (6 O), Ga at 1.89 Å (4 O), Ga at 1.94 Å (4 O)", "moved_from_there_Å": 0.53, "in_the_perfect_film_in_r²SCAN": {"C_Q_MHz": 4.5, "η": 0.45}, "C_Q_MHz": {"r²SCAN": -4.25, "LAK": -3.96, "HSE06": -4.46}, "η": {"r²SCAN": 0.95, "LAK": 0.99, "HSE06": 0.92}}, {"nucleus": "⁷¹Ga of atom 15", "is": "the nearest metal to an H on metal", "neighbours": "O at 1.80, 1.86 and 1.91 Å; H at 1.66 Å; nearest metal Ga at 2.95 Å", "from_the_defect_Å": 1.6, "in_the_perfect_film": "O at 1.82, 1.87, 1.89 and 1.94 Å; nearest metal Ga at 2.87 Å", "moved_from_there_Å": 0.78, "in_the_perfect_film_in_r²SCAN": {"C_Q_MHz": -23.6, "η": 0.66}, "C_Q_MHz": {"r²SCAN": -26.5, "LAK": -26.6, "HSE06": -28.1}, "η": {"r²SCAN": 0.51, "LAK": 0.51, "HSE06": 0.47}}], "other_atoms_within_4_Å": {"columns": "the atom (and its neighbours), its distance from the defect in Å, C_Q in MHz in the perfect film in r²SCAN, the same here in r²SCAN, LAK and HSE06, and η here in r²SCAN", "rows": ["Ga 13 (3 O and 1 H, was 4 O) 1.73 -23.6 -32.0 -32.2 -33.8 0.36", "O 115 (Ga3) 2.72 6.28 6.76 6.38 6.95 0.36", "O 165 (Ga3) 2.73 6.17 6.11 5.75 6.29 0.47", "O 123 (Ga3Zn, was Ga2Zn) 2.74 4.91 1.94 1.85 2.01 0.86", "O 101 (Ga3) 2.75 4.64 5.08 4.69 5.33 0.66", "O 154 (Ga2Zn) 2.79 -7.02 -6.12 -5.87 -6.31 0.49", "O 162 (Ga3, was Ga2) 2.82 6.36 6.53 6.21 6.65 0.77", "Ga 8 (4 O) 3.01 11.4 14.9 14.9 15.6 0.18", "O 82 (Ga2Zn) 3.18 -5.01 5.60 5.25 5.78 0.96", "Ga 4 (4 O) 3.21 -11.7 12.6 12.6 13.1 0.58", "O 127 (Ga3) 3.27 4.52 5.28 5.02 5.43 0.72", "O 164 (Ga3) 3.58 4.38 5.02 4.68 5.22 0.90", "O 132 (Ga3) 3.62 3.94 5.11 4.79 5.30 0.47", "Ga 7 (5 O) 3.62 7.6 -13.5 -13.7 -14.1 0.71", "Ga 5 (4 O) 3.80 -15.4 -17.6 -17.6 -18.6 0.56", "O 114 (Ga2Zn2) 3.83 4.77 4.24 4.04 4.34 0.85", "O 97 (Ga3) 3.83 6.17 6.10 5.71 6.29 0.75", "Ga 52 (4 O) 3.99 14.8 18.1 18.2 18.8 0.60"]}, "run_times": ["r²SCAN ground state, with core levels and field gradients, in VASP, 2 runs (174 atoms): 408 to 774 s each on 16 vCPUs (AMD EPYC).", "LAK ground state, with core levels and field gradients, in VASP (174 atoms): 511 s on 16 vCPUs (AMD EPYC).", "HSE06 ground state, with core levels and field gradients, in VASP (174 atoms): 2,668 s on 16 vCPUs (AMD EPYC)."]}